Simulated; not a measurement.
{"formula": "Ti3RhN", "space_group": "Pm-3m", "property": "optical response and colour of a metal", "method": {"name": "r²SCAN", "program": "dft", "known_error": "In our tests on 21 metals, its reflectance near 633 nm missed the measured one by 4 percentage points in the median, but by 19 to 28 in copper, TiN and AuAl₂, and in an earlier test by 38 in VN."}, "notes": ["The spectrum is that of independent particles, without local fields or spin–orbit coupling. The free electrons' damping isn't calculated, but taken as 0.1 eV. The transitions between bands are smeared by 0.1 eV, and their lifetimes, which would smooth peaks and dips, are left out.", "A reflectance is a flat surface's at normal incidence, and the colour is that of its mirror reflection in daylight. They and ε are means over polarisations. The film is free-standing and has that mean ε, and the sunlight is AM1.5G. The sphere is far smaller than the wavelength, and a value for a range is a mean over photon energy. The dip is the lowest clear local minimum from 390 to 750 nm, and its place is only rough.", "The lowest plasmon is taken as the first energy at which ε₁ rises through zero with an ε₂ under 2, or under 5 if that zero is sharp. The strongest peak of energy loss can lie far higher. Over 8 eV ε₁ often grazes zero, so the plasmon can be many eV wide, and another zero could have counted. Its energy hasn't been tested against measurement."], "caution": "The crystal's structure or ground state is in some doubt; see the notes after the results.", "values": {"unscreened_plasma_energy_of_free_electrons_eV": 4.32, "lowest_plasmon_eV": 12.35, "interband_onset_eV": null, "reflectance_percent": {"450 nm": 48, "550 nm": 53, "633 nm": 53, "650 nm": 54}, "permittivity_at_633_nm": {"ε1": 4.4, "ε2": 23}, "dip_in_reflectance": {"wavelength_nm": 460, "reflectance_percent": 46}, "interband_ε2": {"0.5 eV": 40, "0.75 eV": 31, "1 eV": 23, "1.25 eV": 22, "1.5 eV": 20, "2 eV": 23, "3 eV": 21, "5 eV": 8.9}, "colour_CIELAB": {"L*": 78, "a*": 0, "b*": 4, "C*": 4}, "sunlight_absorbed_by_an_opaque_piece_percent": 45, "daylight_through_a_10_nm_film_percent": 21, "absorption_of_a_small_sphere_in_water_um2_per_um3": {"400 to 700 nm": 12, "700 to 1350 nm": 5.6}, "mean_interband_ε2_from_800_to_2500_nm": 26}, "structure": {"cell": {"a": 4.072}, "sites": [["Ti", "3c", 0, 0.5, 0.5], ["Rh", "1a", 0, 0, 0], ["N", "1b", 0.5, 0.5, 0.5]], "relaxed_in": "r²SCAN", "starting_structure": "a calculated one from the Alexandria database"}, "ground_state": {"method": "r²SCAN", "program": "dft", "energy_above_hull_meV_per_atom": 79, "magnetic_order": "none"}, "notes_on_the_results": {"notes": ["The mean ε₁ first rises through zero at 1.07 eV, but with an ε₂ of 24 that is too damped to count as a plasmon. The lowest zero that is sharp, or has little loss, is the plasmon at 12.35 eV.", "Up to 8 eV, the mean ε₂ of the transitions between bands has a local peak of 21 at 3.0 eV. It is already over 1 at 0.3 eV, the lowest energy that is looked at, so no onset is given. A clear window, in which it stays under 1 just above the plasmon, is looked for only where the plasmon lies under 5 eV.", "Between 0.5 and 5 eV, a small sphere of it in water absorbs with its most prominent peak at 2.60 eV, where its cross-section for each volume is 15 μm² per μm³ and ε is 3.1 + 16i. By 5 eV that cross-section has risen further, to 59. The sphere's plasmon needs ε₁ near −3.5 and a small ε₂.", "The remaining notes are on the crystal's structure and ground state.", "The crystal lies 79 meV per atom above another structure of this formula, one from Alexandria in space group Cmcm."]}, "run_times": {"this_property": ["r²SCAN single point with independent-particle optics (5 atoms, 864 k-points, 72 bands, k·p interpolation between the k-points): 17 s on 4 vCPUs (Intel Xeon)."]}}